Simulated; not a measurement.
{"formula": "Ba3PtIn3Sn2", "space_group": "P-62m", "property": "relaxed structure and formation energy", "method": {"name": "r²SCAN", "program": "dft", "known_error": "On alloys and other crystals with few anions or none in our tests, it missed measured formation enthalpies by 0.05 eV per atom and volumes by 1.5% on average. Its competing phases and elements may have used any of our builds. Put on one zero, their energies agreed within 0.13 meV per atom in nine of ten, but about one magnetic run in fifty ended in another state."}, "notes": ["A learned potential took the relaxation's first steps, and DFT finished it. No distortion of lower symmetry was looked for, except any that an order of spins or orbitals brings, so the crystal may be unstable against one.", "The values with spin–orbit coupling rest on a further run, with no atom moved. All the others leave it out.", "The hull is built from a list of measured and predicted phases of these elements, in the same method. Most of those were relaxed by a learned potential and then loosely by DFT, which in a few left the potential's cell as it was.", "In our tests the cohesive energies of 22 transition metals missed by 0.4 eV per atom on average, and a compound carries its elements' errors in proportion.", "The states at the Fermi level are averaged over about 0.1 eV.", "The formation energy is relative to bcc Ba, fcc Pt, tetragonal In and grey Sn.", "Our list of phases has no other structure of this formula, so none was compared.", "r²SCAN puts grey tin, the reference for Sn, about 0.1 eV per atom too far below white tin, the metal (against the real difference in Mehl et al., arXiv:2010.07168). So a metal's formation energy can be about 0.1 eV too high for each Sn atom, as our fit to measured intermetallics also finds, with a wide scatter. That changes its energy above the hull only where elemental Sn is a competing phase."], "structure": {"cell": {"a": 8.016, "c": 5.014}, "sites": [["Ba", "3f", 0.401, 0, 0], ["Pt", "1a", 0, 0, 0], ["In", "3g", 0.775, 0, 0.5], ["Sn", "2d", "1/3", "2/3", 0.5]], "relaxed_in": "r²SCAN", "before_relaxation": {"source": "a calculated one from the Alexandria database", "space_group": "P-62m", "cell": {"a": 8.046, "c": 5.075}, "sites": [["Ba", "3f", 0.4026, 0, 0], ["Pt", "1a", 0, 0, 0], ["In", "3g", 0.774, 0, 0.5], ["Sn", "2d", "1/3", "2/3", 0.5]]}}, "values": {"formation_energy_eV_per_atom": -0.659, "energy_above_hull_meV_per_atom": 114, "cohesive_energy_eV_per_atom": 3.49, "band_gap_eV": 0.0, "states_at_fermi_level_per_eV_per_atom": 0.56, "unenhanced_sommerfeld_coefficient_mJ_per_K2_per_mol_of_atoms": 1.32, "density_g_per_cm3": 7.08, "volume_Å3_per_atom": 31.0, "magnetic_order": "none", "formation_energy_with_spin_orbit_eV_per_atom": -0.654, "band_gap_with_spin_orbit_eV": 0.0, "states_at_fermi_level_with_spin_orbit_per_eV_per_atom": 0.55, "dimensions_of_bonding": 3, "is_polar": false, "nearest_neighbours_Å": {"Pt–In": 3.09, "In–Sn": 3.2, "Ba–Pt": 3.21}, "neighbours": {"Ba": "1 Pt at 3.21 Å, 4 Sn at 3.50 Å and 6 In (4 at 3.75 and 2 at 3.91 Å)", "Pt": "6 In at 3.09 Å and 3 Ba at 3.21 Å", "In": "2 Pt at 3.09 Å, 2 In at 3.12 Å, 2 Sn at 3.20 Å and 6 Ba (4 at 3.75 and 2 at 3.91 Å)", "Sn": "3 In at 3.20 Å and 6 Ba at 3.50 Å"}, "lowest_mixture_of_other_formulas": [{"formula": "BaIn2", "space_group": "Imma", "share_of_atoms": 0.333, "formation_energy_eV_per_atom": -0.655, "structure_is_from": "the Materials Project"}, {"formula": "BaPtSn", "space_group": "P2_13", "share_of_atoms": 0.333, "formation_energy_eV_per_atom": -0.963, "structure_is_by_analogy": true}, {"formula": "BaInSn", "space_group": "P6_3/mmc", "share_of_atoms": 0.333, "formation_energy_eV_per_atom": -0.702, "structure_is_from": "OQMD"}], "energy_above_that_mixture_meV_per_atom": 114}, "notes_on_the_results": {"notes": ["No moments survive from a start with parallel spins."]}, "run_times": {"relaxation_and_ground_state": ["The learned potential PET-MAD, first guess at the structure, which DFT may not use (9 atoms): 13 s on 4 vCPUs (AMD EPYC).", "r²SCAN single point, 4 runs (9 atoms): from 14 s (175 k-points, light settings) to 47 s (45 k-points, spin-polarised) on 4 vCPUs (Intel Xeon), summing to 2.2 min.", "r²SCAN relaxation (9 atoms, 200 k-points, 4 steps): 14 s on 16 vCPUs (Intel Xeon).", "r²SCAN single point with band energies (9 atoms, 200 k-points, bands at 88 k-points): 10 s on 16 vCPUs (AMD EPYC).", "r²SCAN single point with density of states (9 atoms, 96 k-points, 768-point k-mesh for the density of states): 23 s on 4 vCPUs (Intel Xeon).", "r²SCAN+SOC single point with density of states (9 atoms, 96 k-points, 768-point k-mesh for the density of states): 23 s on 16 vCPUs (AMD EPYC).", "Together these used 24 vCPU-minutes."]}}